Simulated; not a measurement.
{"formula": "Sc5MnCo6", "space_group": "Immm", "property": "relaxed structure and formation energy", "method": {"name": "r²SCAN", "program": "dft", "known_error": "On magnetic metals in our tests, it missed measured formation enthalpies by 0.08 eV per atom and volumes by 2% on average. Its competing phases and elements may have used any of our builds. Put on one zero, their energies agreed within 0.13 meV per atom in nine of ten, but about one magnetic run in fifty ended in another state."}, "notes": ["A learned potential took the relaxation's first steps, and DFT finished it. No distortion of lower symmetry was looked for, except any that an order of spins or orbitals brings, so the crystal may be unstable against one.", "The hull is built from a list of measured and predicted phases of these elements, in the same method. Most of those were relaxed by a learned potential and then loosely by DFT, which in a few left the potential's cell as it was.", "In our tests the cohesive energies of 22 transition metals missed by 0.4 eV per atom on average, and a compound carries its elements' errors in proportion.", "The states at the Fermi level are averaged over about 0.1 eV.", "A label such as Sc1 counts that element's sites, in the structure's order.", "The formation energy is relative to hcp Sc (ferromagnetic in r²SCAN, unlike the real metal; the moments lower that metal by about 40 meV per Sc atom), antiferromagnetic δ-Mn (lower in r²SCAN than its usual form) and ferromagnetic fcc Co (lower in r²SCAN than its usual form).", "Our list of phases has no other structure of this formula, so none was compared.", "r²SCAN puts the magnetic metals Cr, Fe and Co too low in energy beside many of their compounds, so one that has been made can seem unstable, most of all where that element is among its competing phases. In our tests, the formation energies of CoSb, Co₂P, Zr₂Co, HfCo₂, FeGe, FeSi and Cr₃Si lay about 0.1 to 0.2 eV per atom above measured ones, but those of Pt's alloys with Cr or Fe (CrPt₃, FePt, FePt₃ and Fe₃Pt) lay about as far below.", "r²SCAN can give a metal moments that are too large, or that the real one lacks, and can choose the wrong order."], "structure": {"cell": {"a": 4.35, "b": 6.194, "c": 13.085}, "sites": [["Sc", "2a", 0, 0, 0], ["Sc", "4i", 0, 0, 0.3393], ["Sc", "4j", 0.5, 0, 0.1685], ["Mn", "2d", 0.5, 0, 0.5], ["Co", "4h", 0, 0.2414, 0.5], ["Co", "8l", 0, 0.2561, 0.162]], "relaxed_in": "r²SCAN", "before_relaxation": {"source": "a calculated one from the Alexandria database", "space_group": "Immm", "cell": {"a": 4.33, "b": 6.205, "c": 13.027}, "sites": [["Sc", "2a", 0, 0, 0], ["Sc", "4i", 0, 0, 0.3399], ["Sc", "4j", 0.5, 0, 0.1688], ["Mn", "2d", 0.5, 0, 0.5], ["Co", "4h", 0, 0.2424, 0.5], ["Co", "8l", 0, 0.2556, 0.1621]]}}, "values": {"formation_energy_eV_per_atom": -0.243, "energy_above_hull_meV_per_atom": 48, "cohesive_energy_eV_per_atom": 4.55, "band_gap_eV": 0.0, "states_at_fermi_level_per_eV_per_atom": 0.41, "unenhanced_sommerfeld_coefficient_mJ_per_K2_per_mol_of_atoms": 0.97, "density_g_per_cm3": 5.97, "volume_Å3_per_atom": 14.69, "magnetic_order": "ferromagnetic", "kind_of_order_is_decided_in_this_method": true, "net_moment_μB_per_formula_unit": 5.59, "dimensions_of_bonding": 3, "is_polar": false, "nearest_neighbours_Å": {"Sc–Co": 2.58, "Mn–Co": 2.6}, "neighbours": {"Sc1": "8 Co (4 at 2.65 and 4 at 2.70 Å), 2 Mn at 3.10 Å and 4 Sc at 3.10 Å", "Sc2": "8 Co (2 at 2.58, 4 at 2.65 and 2 at 2.81 Å), 2 Mn at 3.03 Å and 4 Sc (2 at 3.10 and 2 at 3.12 Å)", "Sc3": "8 Co (2 at 2.68, 4 at 2.69 and 2 at 2.73 Å) and 6 Sc (4 at 3.10 and 2 at 3.12 Å)", "Mn": "8 Co (4 at 2.60 and 4 at 2.64 Å) and 6 Sc (4 at 3.03 and 2 at 3.10 Å)", "Co1": "6 Sc (2 at 2.58, 2 at 2.70 and 2 at 2.73 Å), 2 Mn at 2.64 Å and 5 Co (1 at 2.99 and 4 at 3.04 Å)", "Co2": "1 Mn at 2.60 Å, 7 Sc at 2.65 to 2.81 Å and 6 Co (1 at 3.02, 2 at 3.04 and 3 at 3.17 Å)"}, "lowest_mixture_of_other_formulas": [{"formula": "ScCo", "space_group": "Pm-3m", "share_of_atoms": 0.5, "formation_energy_eV_per_atom": -0.295, "structure_is_from": "the Materials Project"}, {"formula": "Sc2MnCo3", "space_group": "C2/c", "share_of_atoms": 0.5, "formation_energy_eV_per_atom": -0.286, "structure_is_from": "our own calculations"}], "energy_above_that_mixture_meV_per_atom": 48}, "run_times": {"relaxation_and_ground_state": ["The learned potential PET-OMat, first guess at the structure, which DFT may not use (12 atoms): 10 s on 4 vCPUs (AMD EPYC).", "r²SCAN single point (12 atoms, 48 k-points, spin-polarised): 38 s on 4 vCPUs (Intel Xeon).", "r²SCAN single point (12 atoms, 243 k-points, spin-polarised, light settings): 27 s on 16 vCPUs (AMD EPYC).", "r²SCAN relaxation, 4 runs (spin-polarised): from 20 s (12 atoms, 240 k-points, 5 steps) to 69 s (24 atoms, 112 k-points, 6 steps) on 16 vCPUs (AMD EPYC), summing to 2.7 min.", "r²SCAN single point, 24 runs (spin-polarised): from 9 s (12 atoms, 243 k-points, light settings) to 2.5 min (24 atoms, 240 k-points, light settings) on 16 vCPUs, summing to 15 min.", "r²SCAN single point (24 atoms, 24 k-points, spin-polarised): 29 s on 4 vCPUs (AMD EPYC).", "r²SCAN single point with band energies (12 atoms, 480 k-points, bands at 220 k-points, spin-polarised): 29 s on 16 vCPUs (AMD EPYC).", "Together these used 5.2 vCPU-hours."]}}